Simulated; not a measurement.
{"formula": "Co3V(PO4)4", "space_group": "Pm", "property": "band gap", "method": {"name": "HSE06, without phonons or spin–orbit coupling", "program": "dft", "known_error": "In our tests on 44 magnetic insulators of 3d metals, HSE06 missed the measured gap, mostly an edge of absorption, by 0.7 eV on average, and was usually too wide."}, "notes": ["The least direct gap is taken within one spin.", "HSE06 can hold up moments and open a false gap in a compound that is really a metal, as many with one d electron or a mixed valence are.", "Coordinates of k are in the reciprocal axes of the conventional cell.", "The remaining notes are on the crystal's structure and ground state.", "r²SCAN+U can choose the wrong magnetic order, or give one to a crystal that really has none."], "structure": {"cell": {"a": 4.78, "b": 5.791, "c": 9.737, "beta": 91.52}, "sites": [["Co", "1a", 0, 0, 0], ["Co", "1a", 0.4108, 0, 0.5078], ["Co", "1b", 0.5277, 0.5, 0.0488], ["V", "1b", 0.9307, 0.5, 0.5476], ["P", "1a", 0.5573, 0, 0.1809], ["P", "1a", 0.8743, 0, 0.6846], ["P", "1b", 0.0712, 0.5, 0.8702], ["P", "1b", 0.3434, 0.5, 0.3698], ["O", "1a", 0.1853, 0, 0.6724], ["O", "1a", 0.2422, 0, 0.1513], ["O", "1a", 0.6194, 0, 0.3318], ["O", "1a", 0.7983, 0, 0.838], ["O", "1b", 0.1213, 0.5, 0.7113], ["O", "1b", 0.3011, 0.5, 0.2169], ["O", "1b", 0.6572, 0.5, 0.4096], ["O", "1b", 0.7588, 0.5, 0.8872], ["O", "2c", 0.1893, 0.298, 0.4434], ["O", "2c", 0.2255, 0.2937, 0.9384], ["O", "2c", 0.7025, 0.2078, 0.1055], ["O", "2c", 0.7299, 0.2116, 0.6128]], "relaxed_in": "r²SCAN+U (U = 2.3 eV on Co and 1 eV on V)", "starting_structure": "a calculated one from the Alexandria database"}, "values": {"band_gap_eV": 1.42, "gap_type": "between opposite spins", "valence_top_at": "zone-boundary point k = (0, 0, 0.5)", "conduction_bottom_at": "zone-boundary point k = (0.5, 0, −0.5)", "least_direct_gap_eV": 1.63, "least_direct_gap_at": "zone-boundary point k = (0.5, 0, 0)", "sizes_of_the_largest_moments_within_atomic_spheres_μB": {"Co": 3.11, "V": 0.78, "O": 0.17}}, "ground_state": {"method": "r²SCAN+U", "program": "dft", "energy_above_hull_meV_per_atom": 78, "band_gap_eV": 0.6, "magnetic_order": "ferrimagnetic", "kind_of_order_is_decided_in_this_method": false}, "notes_on_the_results": {"notes": ["The valence top is in the minority spin, and the conduction bottom in the other."]}, "run_times": {"this_property": ["HSE06 single point with band energies (24 atoms, 30 k-points, bands at 7 k-points, spin-polarised): 2.4 min on 16 vCPUs (AMD EPYC)."]}}